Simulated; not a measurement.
{"formula": "Ti2AlN", "space_group": "P6_3/mmc", "property": "lattice thermal conductivity", "of": {"temperature_K": 300}, "method": {"name": "the phonons' Boltzmann equation with three-phonon, four-phonon and isotope scattering but none by electrons, and wave-like tunnelling between branches, on forces from r²SCAN", "program": "The DFT code, phono3py 4.13 and FourPhonon 1.3, with our own scripts for the force constants", "known_error": "In our test on six metals, against the lattice's part in published calculations that have the electrons' scattering, three came within 15% and three were about 2 to 4 times too high, and four carbides and nitrides that we checked for their high values were 4 to 9 times too high."}, "notes": ["The crystal is taken as perfectly ordered, and any mixing of its elements on one kind of site, as in a solid solution, would usually lower the conductivity, and greatly if their masses differ widely.", "The conductivity is a mean over directions, for the perfect lattice as it is at 0 K, whether or not that survives to this temperature.", "The force constants were fitted to the forces in 78 randomly displaced supercells, without the long-range forces of Born charges, which need a gap.", "In r²SCAN the crystal has no gap, or one of under 0.1 eV. Heat that electrons carry, which is most of a good metal's, is left out, and so is their scattering of phonons. In our test, InAs, InSb and black phosphorus, whose calculated gaps are under 0.1 eV, came within 13% of their measured conductivities. Cu, TiC and θ-TaN came within 15% of the lattice's part in published calculations that have that scattering, but W was 4 times as high. Al was about 2 to 3.5 times as high as published even without it.", "The strongest bonds set the cubic forces' share, which says little of a loosely held atom.", "The carriers' medians are weighted by the heat that each mode carries, and that of the free path needn't be the product of the other two. These medians follow whichever modes still carry the heat, so more scattering can raise them.", "Branches are counted from the lowest at each wavevector.", "The phonons' mesh has 1,083 wavevectors, and a listed mode's share of the heat is that of all its equivalent wavevectors together. The modes nearest Γ also stand for the longer waves that the mesh misses, so their shares, and those of the lowest frequencies, depend on the mesh.", "The grains' walls are taken to scatter every phonon.", "The heat capacity and the diffusivity too are the vibrations' alone.", "The supercells' electrons are smeared by 0.2 eV, which weakens any anomaly that comes from the Fermi surface.", "Wavevectors q are in the reciprocal axes of the conventional cell."], "structure": {"cell": {"a": 2.977, "c": 13.607}, "sites": [["Ti", "4f", "1/3", "2/3", 0.5857], ["Al", "2c", "1/3", "2/3", 0.25], ["N", "2a", 0, 0, 0]], "relaxed_in": "r²SCAN", "starting_structure": "a calculated one from the Materials Project"}, "values": {"conductivity_W_per_m_K": 39, "conductivity_by_axis_W_per_m_K": {"a": 46, "b": 46, "c": 24}, "isotopically_pure_conductivity_W_per_m_K": 42, "conductivity_in_100_nm_grains_W_per_m_K": 24, "lattice_thermal_diffusivity_mm2_per_s": 16, "isochoric_heat_capacity_MJ_per_m3_K": 2.5, "heat_carriers": {"median_free_path_nm": 52, "median_speed_km_per_s": 3.7, "median_lifetime_ps": 14, "percent_of_heat_capacity_that_carries_half_the_heat": 5.0}, "frequency_below_which_heat_is_carried_cm-1": {"50%": 174, "90%": 268}, "percent_of_heat_by_frequency_cm-1": {"0 to 50": 6, "50 to 100": 17, "100 to 150": 17, "150 to 200": 23, "200 to 250": 23, "250 to 300": 10, "over 300": 5}, "percent_of_heat_by_branch": {"1": 12, "2": 12, "3": 16, "4": 12, "5": 11, "6": 8, "7 to 24": 28}, "modes_that_carry_the_most_heat": [{"branch": 3, "at": "q = (1/19, 0, 0)", "equivalent_wavevectors": 6, "frequency_cm-1": 58, "speed_km_per_s": 8.3, "lifetime_ps": 44, "percent_of_heat": 2.8}, {"branch": 1, "at": "q = (1/19, 0, 0)", "equivalent_wavevectors": 6, "frequency_cm-1": 36, "speed_km_per_s": 5.3, "lifetime_ps": 100, "percent_of_heat": 2.5}, {"branch": 4, "at": "q = (1/19, 0, 1/3)", "equivalent_wavevectors": 12, "frequency_cm-1": 92, "speed_km_per_s": 8.1, "lifetime_ps": 16, "percent_of_heat": 2.0}, {"branch": 2, "at": "q = (1/19, 0, 0)", "equivalent_wavevectors": 6, "frequency_cm-1": 39, "speed_km_per_s": 5.6, "lifetime_ps": 66, "percent_of_heat": 1.9}, {"branch": 5, "at": "q = (2/19, 1/19, 1/3)", "equivalent_wavevectors": 24, "frequency_cm-1": 158, "speed_km_per_s": 6.4, "lifetime_ps": 16, "percent_of_heat": 1.7}, {"branch": 1, "at": "q = (1/19, 0, 1/3)", "equivalent_wavevectors": 12, "frequency_cm-1": 53, "speed_km_per_s": 4.9, "lifetime_ps": 36, "percent_of_heat": 1.7}, {"branch": 2, "at": "q = (1/19, 0, 1/3)", "equivalent_wavevectors": 12, "frequency_cm-1": 58, "speed_km_per_s": 5.3, "lifetime_ps": 27, "percent_of_heat": 1.4}, {"branch": 3, "at": "q = (1/19, 1/19, 0)", "equivalent_wavevectors": 6, "frequency_cm-1": 98, "speed_km_per_s": 7.7, "lifetime_ps": 28, "percent_of_heat": 1.2}], "heat_capacity_weighted_anharmonic_linewidth_percent_of_frequency": 0.37, "cubic_forces_at_classical_thermal_displacements_percent_of_harmonic": 13, "four_phonon_percent_of_heat_carrying_phonons_scattering": 10, "tunnelling_percent_of_conductivity": 0}, "measured": ["Measured: thermal conductivity 31 W/(m K) (211 MAX phase, 298 K, lattice part, sample a).", "Measured: thermal conductivity 11 W/(m K) (211 MAX phase, 298 K, lattice part, sample b).", "Measured: thermal conductivity 11 W/(m K) (211 MAX phase, 298 K, lattice part).", "Measured: thermal conductivity 31 W/(m K) (298 K, lattice part, RRR 8.5).", "Measured: thermal conductivity 31 W/(m K) (211 MAX phase, 298 K, lattice part).", "Measured: thermal conductivity 34 W/(m K) (298 K, sample b, lower residual resistivity ratio)."], "ground_state": {"method": "r²SCAN", "program": "dft", "energy_above_hull_meV_per_atom": 0, "magnetic_order": "none"}, "notes_on_the_results": {"notes": ["The conductivity would be 16% higher without four-phonon scattering, and 7% lower in the relaxation-time approximation.", "Our own correction for the longest sound waves, which phono3py's mesh samples poorly, gives 6% of the conductivity.", "A separate calculation of its harmonic spectrum, by frozen waves, found no imaginary mode at its own wavevectors."]}, "run_times": {"this_property": ["Drawing of randomly displaced supercells: 2 s on 4 vCPUs (Intel Xeon).", "r²SCAN single point, 82 runs: from 10 s (24 atoms, 50 k-points) to 76 s (40 atoms, 105 k-points) on 16 vCPUs, summing to 37 min.", "phono3py and FourPhonon, phonon Boltzmann transport with three-phonon scattering and randomly sampled four-phonon processes, after a fit of force constants to given forces (8 atoms, 1,083 three-phonon q-points): 2.0 min on 16 vCPUs (AMD EPYC).", "Together these used 10 vCPU-hours."]}}